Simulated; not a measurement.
{"property": "XPS core-level shifts at a defect", "host": "4H-SiC", "formula": "SiC", "space_group": "P6_3mc", "defect": "O on a site of C next to Sc on a site of Si", "symbol": "O_C–Sc_Si(-1)", "charge": -1, "series": ["Core-level shifts of O in 4H-SiC", "Core-level shifts of Sc in 4H-SiC", "Core-level shifts of the host's atoms around a guest on a site of C next to Sc on a site of Si in 4H-SiC"], "method": "Every value is calculated by DFT, and not measured, in the plane-wave PAW program VASP 6.6.1. The cell has 160 sites, on a lattice from r²SCAN in our DFT code, with one mean-value k-point, a cutoff of 410 eV and the PAW files C, O, Sc_sv and Si_GW. The start is the lowest state of this charge in an earlier search of many sites, shapes and spins, in r²SCAN and HSE06. Its relaxation is in the meta-GGA r²SCAN, as a closed shell. That state's bonds, charges and core levels are used to choose at most three atoms, within 5.5 Å of the defect. On that structure, r²SCAN, the screened hybrid HSE06 and the GGA PBEsol give each one's binding energy as the difference of two total energies (ΔSCF), without and with a whole core hole. Its electron leaves the cell, the valence electrons relax, and the atoms and the other core electrons are held. The hole has no spin, and there is no spin–orbit coupling. Such an energy holds a constant of the PAW file, so only its shift is given, from a reference in the same supercell. Our own code aligns each cell with the perfect one by its far atoms' core levels, and takes out the potential of a charged defect's images, as Kumagai and Oba's point charges (Phys. Rev. B 89, 195205) in the crystal's calculated static permittivity. Bader charges are from critic2, with the smooth valence density summed in the whole density's basins, so they can differ from all-electron ones. The warm-ups start from neutral atoms' density, which in a charged cell draws a harmless warning from VASP's mixer (BRMIX).", "definitions": "A positive shift is to a higher binding energy. It's that between two peaks of one sample, with one Fermi level, in the limit of few defects. A defect that moves the Fermi level also moves all the peaks together, which isn't counted. A charged defect's own potential is counted, with no screening by free carriers or by a nearby defect of the other sign. The initial-state part is from the Kohn–Sham core level in the ground state, and the screening part is the rest, which is negative where the electrons screen the hole better than at the reference. The final state is the one that an SCF with a closed shell reached, and there are no satellites, widths or intensities. Few atoms lie beside a dilute defect, so a shift doesn't show that its peak could be seen. A small v is a vacancy.", "lab_check": "This method missed its lab check, whose mark was a mean miss of 25%. On 36 shifts of a host's atom with one or two known bonds changed, r²SCAN's mean miss was 0.63 eV, or 56% of the measured shifts' mean size (59% in HSE06 and 52% in PBEsol). Of the 34 that were measured at 0.3 eV or more, it gave 33 the right sign and 1 almost no shift, but it gave the smaller shift of Si–H in silicon the wrong sign. All are lines of O, C, Si, Ge or As, so no metal's line was checked, and none was measured at a lone defect in a bulk crystal. They are of the same bond at a surface, at an interface or in a film, where its strain, screening and charge differ. Our shift was too large in 13 of the 14 where our defect was charged (mostly O–H), and too small in 15 of the 22 where it was neutral. On 6 shifts between two forms of a guest, mostly in heavily doped or implanted samples, r²SCAN's mean miss was 2.55 eV (89%), with every sign right. Most of that miss is from two shifts in SiO₂ between forms of opposite charge, which it made about 2.5 times too large.", "known_error": "In our tests in r²SCAN, a cell about twice as large moved 35 shifts at 16 charged defects by a mean 0.02 eV (1.5% of their mean size) and at most 0.08, and 12 shifts at 6 neutral ones by a mean 0.04 eV (6%) and at most 0.15, at a deep defect in silicon. A cutoff of 600 eV with harder PAW files for the light elements moved 20 shifts by a mean 0.01 eV (0.7%). Like atoms' core levels in the perfect cells differ by up to 0.04 eV, and mostly by under 0.01, so a shift of under 0.1 eV means little. Searching 61 defects again, with three times the random moves, found a lower state at 7 of their 183 stable charges (4%).", "notes": ["In our tests on a few gas molecules, the frozen core of this PAW file for Si made Si 2p shifts about 10% larger than all-electron ΔSCF's in PySCF with bonds to F or Cl, and about 20% with bonds to O."], "lines": [{"line": "O 1s", "atom": "O1", "which": "the defect's own O", "neighbours_in_r²SCAN": "2 Si at 1.67 to 1.68 Å and 1 Sc at 2.11 Å", "Bader_charge_in_r²SCAN_e": -1.67, "against": "the line of O_C(+2) in the same crystal", "shift_eV": {"r²SCAN": -2.85, "HSE06": -2.84, "PBEsol": -2.66}, "agreement_between_methods": "The three methods agree on the sign. They span 0.19 eV, or 7% of their mean size.", "parts_in_r²SCAN_eV": {"initial_state": -3.61, "screening": 0.76}, "alignment_and_images_included_in_r²SCAN_eV": -0.99, "reference_sites_in_r²SCAN": [{"neighbours": "4 Si at 2.00 to 2.02 Å", "Bader_charge_e": -1.66}]}, {"line": "Sc 2p", "atom": "Sc2", "which": "the defect's own Sc", "neighbours_in_r²SCAN": "1 O at 2.11 Å and 3 C at 2.12 to 2.28 Å", "Bader_charge_in_r²SCAN_e": 1.71, "against": "the line of Sc_Si(-1) in the same crystal", "shift_eV": {"r²SCAN": 0.06, "HSE06": 0.04, "PBEsol": 0.08}, "agreement_between_methods": "The three methods agree that it's within 0.1 eV of zero. They span 0.04 eV.", "parts_in_r²SCAN_eV": {"initial_state": 0.43, "screening": -0.37}, "alignment_and_images_included_in_r²SCAN_eV": 0.01, "reference_sites_in_r²SCAN": [{"neighbours": "4 C at 2.11 to 2.14 Å", "Bader_charge_e": 1.7}]}, {"line": "Si 2p", "atom": "Si3", "which": "the Si whose bonds the defect changes most, or one of several such, which is on or near a site of its own, 1.7 Å from the nearest part of the defect", "neighbours_in_r²SCAN": "1 O at 1.67 Å and 3 C at 1.84 to 1.89 Å", "Bader_charge_in_r²SCAN_e": 2.84, "against": "the line of Si on the same kind of site in the perfect crystal", "shift_eV": {"r²SCAN": 0.48, "HSE06": 0.48, "PBEsol": 0.42}, "shift_from_the_mean_line_of_all_its_sites_eV": {"r²SCAN": 0.46, "HSE06": 0.46, "PBEsol": 0.4}, "agreement_between_methods": "The three methods agree on the sign. They span 0.06 eV, or 13% of their mean size.", "parts_in_r²SCAN_eV": {"initial_state": 0.33, "screening": 0.15}, "alignment_and_images_included_in_r²SCAN_eV": -0.32, "reference_sites_in_r²SCAN": [{"is_this_atom's": true, "share": 0.5, "neighbours": "4 C at 1.88 to 1.89 Å", "Bader_charge_e": 2.74, "shift_from_the_mean_eV": -0.02}, {"share": 0.5, "neighbours": "4 C at 1.89 to 1.90 Å", "Bader_charge_e": 2.73, "shift_from_the_mean_eV": 0.02}]}], "structure_in_r²SCAN": {"shape": "One O lies 0.79 Å from a 4-fold site of C, with 2 Si at 1.67 to 1.68 Å and 1 Sc at 2.11 Å. One Sc lies 0.38 Å from a 4-fold site of Si, with 1 O at 2.11 Å, 3 C at 2.12 to 2.28 Å and 1 Si at 2.74 Å. Those two atoms are 2.11 Å apart. The site of C that holds O is of kind 1 of 2, which has 4 Si at 1.88 to 1.90 Å in the perfect crystal. The site of Si that holds Sc is of kind 1 of 2, which has 4 C at 1.88 to 1.89 Å in the perfect crystal.", "largest_force_eV_per_Å": 0.03, "triplet_above_the_closed_shell_at_this_structure_and_k_point_eV": 1.09, "nearest_and_most_shifted_atoms": {"columns": "atom, x, y and z (Å from the defect's middle), Bader charge (e), and initial-state shift (eV; C 1s, O 1s, Sc 2p and Si 2p) from its own site in the perfect crystal, or for one of the defect's own atoms from its reference", "rows": ["O1 0.905 0.521 0.141 -1.67 -3.61", "Sc2 -0.905 -0.521 -0.141 +1.71 +0.43", "Si3 2.138 -0.600 0.301 +2.84 +0.33", "Si4 0.547 2.150 0.298 +2.84 +0.33", "C5 -1.090 -2.589 -0.545 -2.63 -1.27", "C6 -2.789 0.351 -0.547 -2.63 -1.25", "C7 -1.056 -0.606 2.136 -2.64 -1.12", "C8 0.461 2.093 2.145 -2.75 -0.41", "C9 2.044 -0.644 2.149 -2.75 -0.40", "Si10 0.345 0.206 -2.471 +1.66 -1.47", "C11 3.575 0.274 -0.446 -2.75 -0.20", "C12 2.022 2.959 -0.450 -2.75 -0.22", "Si13 2.000 1.158 2.734 +2.72 -0.19", "C14 -1.198 -0.690 -3.079 -2.77 -0.50", "Si15 -1.112 -2.454 -2.383 +2.74 -0.54", "Si16 -2.685 0.265 -2.386 +2.73 -0.53", "Si17 -2.622 -3.304 0.148 +2.75 -0.50"]}, "references": {"O_C(+2)": "One O lies on a 4-fold site of C, with 4 Si at 2.00 to 2.02 Å. The site of C that holds O is of kind 1 of 2, which has 4 Si at 1.88 to 1.90 Å in the perfect crystal.", "Sc_Si(-1)": "One Sc lies on a 4-fold site of Si, with 4 C at 2.11 to 2.14 Å. The site of Si that holds Sc is of kind 1 of 2, which has 4 C at 1.88 to 1.89 Å in the perfect crystal."}, "primitive_cell_Å": ["3.0779 0.0000 0.0000", "-1.5390 2.6655 0.0000", "0.0000 0.0000 10.0772"], "supercell_matrix": [[0, 4, 0], [2, -1, -1], [-5, -2, 0]], "nearest_image_Å": 12.3}, "run_times": ["r²SCAN relaxation in VASP, with core levels and a triplet's single point, 3 runs (160 atoms): 446 to 726 s each on 16 vCPUs (AMD EPYC, Intel Xeon).", "r²SCAN relaxation of the perfect cell in VASP, with core levels and Bader charges (160 atoms): 369 s on 16 vCPUs (AMD EPYC).", "r²SCAN single point in VASP, and its Bader charges in critic2, 4 runs (160 atoms): 177 to 310 s each on 16 vCPUs (AMD EPYC, Intel Xeon).", "r²SCAN single points without a core hole and with each, in VASP, from a semilocal warm-up, 5 runs (160 atoms): 379 to 1,034 s each on 16 vCPUs (AMD EPYC, Intel Xeon).", "HSE06 single point without a core hole, in VASP, from a semilocal warm-up, 4 runs (160 atoms): 411 to 713 s each on 16 vCPUs (AMD EPYC, Intel Xeon).", "HSE06 single point with a core hole, in VASP, from a semilocal warm-up, 9 runs (160 atoms): 397 to 1,071 s each on 16 vCPUs (AMD EPYC, Intel Xeon).", "PBEsol single points without a core hole and with each, in VASP, from a semilocal warm-up, 5 runs (160 atoms): 113 to 598 s each on 16 vCPUs (AMD EPYC, Intel Xeon).", "PBEsol single point without a core hole, in VASP, from a semilocal warm-up (160 atoms): 72 s on 16 vCPUs (AMD EPYC)."]}